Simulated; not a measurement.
{"formula": "RbBi2", "space_group": "Fd-3m", "property": "relaxed structure and ground state", "method": {"name": "MS2", "program": "VASP 6.6.1", "in_general": "The crystal is relaxed with density functional theory in VASP, a plane-wave PAW code, using MS2, a meta-GGA functional, with spin. DFT starts from a learned potential's guess (PET-MAD or PET-OMat) where that lies near the starting structure, and from the starting structure too where the guess goes far. A few collinear magnetic orders are tried wherever a moment survives, and the relaxation keeps the starting symmetry unless such an order lowers it. All this is at 0 K, for perfectly ordered crystals, without zero-point energy, spin–orbit coupling, a Hubbard U or long-range dispersion forces. VASP gives the energies, forces and stresses, and our own optimiser moves the atoms and the cell, with the stress corrected for the finite cutoff. In our tests, runs on one structure settled in states up to 0.17 eV per atom apart, and volumes were up to 8% too small."}, "structure": {"origin_choice": 2, "cell": {"a": 9.519}, "sites": [["Rb", "8a", 0.125, 0.125, 0.125], ["Bi", "16d", 0.5, 0.5, 0.5]], "relaxed_in": "MS2", "starting_structure": "a calculated one from the Materials Project", "before_relaxation": {"space_group": "Fd-3m", "origin_choice": 2, "cell": {"a": 9.603}, "sites": [["Rb", "8a", 0.125, 0.125, 0.125], ["Bi", "16d", 0.5, 0.5, 0.5]]}}, "values": {"volume_Å3_per_atom": 35.94, "density_g_per_cm3": 7.75, "formation_energy_eV_per_atom": -0.329, "band_gap_eV": 0.0, "magnetic_order": "none"}, "notes_on_the_results": {"notes": ["Relaxed RbBi₂: space group Fd-3m, 6 atoms in the primitive cell, 35.94 Å³ per atom, 7.75 g/cm³", "Neighbours: Rb has 12 Bi at 3.95 Å and 4 Rb at 4.12 Å. Bi has 6 Bi at 3.37 Å and 6 Rb at 3.95 Å.", "Formation energy: −0.329 eV per atom, from bcc Rb (space group Im-3m) and rhombohedral Bi (space group R-3m).", "The final k-mesh (8×8×8) was chosen by PBEsol single points in another DFT code, our DFT code, as the coarsest of those tried that came within 3 meV per atom and 0.03 GPa of a run with 27,000 points. A metal's energy can swing from one mesh to the next, so the next finer ones needn't come as near.", "Magnetism: no moments survive from a start with parallel spins.", "Band gap (MS2): none, so it is a metal. The density of states at the Fermi level, averaged over about 0.1 eV, is 0.41 per eV per atom. It comes from the bands on a denser k-mesh, of about 3,000 points, which leaves it uncertain by about 5%."]}, "run_times": {"this_calculation": ["The learned potential PET-OMat, finite-difference Hessian to precondition DFT's relaxation, 2 runs (6 atoms): 7 to 8 s each on 4 vCPUs.", "Our DFT code, PBEsol single point, 5 runs (6 atoms): from 4 s (7×7×7 k-mesh) to 2.0 min (30×30×30 k-mesh) on 4 vCPUs (Intel Xeon), summing to 2.4 min."]}}